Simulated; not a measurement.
{"formula": "NiPd4Cu5", "space_group": "P4/mmm", "property": "Bader charges", "method": {"name": "r²SCAN, with Bader's analysis of the density", "program": "our DFT code", "known_error": "In our tests on over 100 crystals, our DFT code's and VASP's mean charges of an element differed by 0.01 e in the median, and by about 0.3 e at most, in perchlorates, where our DFT code's match a calculation with all the electrons."}, "notes": ["Sites are numbered by element in the order of the structure's list, and are given only where an element's atoms differ by 0.05 e or more.", "A Bader charge is not an oxidation state: in a salt it's usually smaller, and in an alloy it also counts how the atoms share the space.", "Our own script averages the atoms' charges, and gives any maximum of the density on a bond between two like atoms of a non-metal or metalloid to those atoms.", "Electrons between the atoms, as in an electride, count as an atom's unless the density has a maximum there.", "The remaining notes are on the crystal's structure and ground state.", "r²SCAN can give a metal moments that are too large, or that the real one lacks, and can choose the wrong order."], "caution": "The crystal's structure or ground state is in some doubt; see the notes after the results.", "structure": {"cell": {"a": 2.951, "c": 14.696}, "sites": [["Ni", "1a", 0, 0, 0], ["Pd", "2g", 0, 0, 0.1897], ["Pd", "2g", 0, 0, 0.3967], ["Cu", "1d", 0.5, 0.5, 0.5], ["Cu", "2h", 0.5, 0.5, 0.087], ["Cu", "2h", 0.5, 0.5, 0.2938]], "relaxed_in": "r²SCAN", "starting_structure": "a calculated one from the Alexandria database"}, "values": {"mean_charges_e": {"Ni": 0.09, "Pd": -0.27, "Cu": 0.2}, "charges_of_unlike_sites_e": {"Cu1": 0.26, "Cu2": 0.13, "Cu3": 0.25}, "mean_basin_volumes_Å3": {"Ni": 11.2, "Pd": 15.6, "Cu": 10.9}}, "ground_state": {"method": "r²SCAN", "program": "our DFT code", "energy_above_hull_meV_per_atom": 35, "magnetic_order": "ferromagnetic", "kind_of_order_is_decided_in_this_method": false}, "notes_on_the_results": {"notes": ["The remaining notes are on the crystal's structure and ground state.", "The magnetic order is undecided, since the lowest states are too close to rank with confidence."]}, "run_times": {"this_property": ["Our DFT code, r²SCAN single point with Bader charges (10 atoms, 1,024 k-points, spin-polarised): 66 s on 16 vCPUs (AMD EPYC)."]}}